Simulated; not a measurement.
{"material": "amorphous Zr₅₀La₃₈Si₁₂ oxide", "nominal_atomic_percent": {"La": 13.52, "O": 64.41, "Si": 4.27, "Zr": 17.79}, "how_its_cells_were_made": "The learned potential PET-MAD-S 1.6 cooled 6 melts of about 101 atoms (starting temperature 3900 to 4100 K) at 85 to 90 K/ps, with its pressure corrected to DFT's, to 45% of their starting temperature, and then to 300 K in a few ps. VASP, in r²SCAN+rVV10 without spin, then relaxed each glass's atoms and volume at 0 K. Springs kept the hot anions from pairing. So fast a quench leaves more disorder than a real glass has, and the composition may really crystallise or unmix.", "cells": 6, "density": {"method": "The volume that VASP's r²SCAN+rVV10 gave after the learned potential's quench.", "known_error": "It was 4% from the measured density (root mean square) in 45 oxide glasses and dense films.", "g_per_cm3": 5.49}, "thermal_conductivity": {"method": "Calculated by the harmonic theory of Allen and Feldman, in r²SCAN+rVV10 without spin, by our plane-wave PAW DFT code. That relaxed each cell's atoms again at its volume, to 0.003 eV/Å, and found its force constants by perturbation theory, at 500 eV and Γ. They were interpolated to 4×4×4 wavevectors, with the long-ranged forces of the Born charges. A mode's diffusivity sums its couplings to the others by the heat flux, and we gave that sum's delta function a Gaussian's standard deviation of 1 to 1.1 meV, which is four spacings of the lower half of the modes. The modes have Bose–Einstein statistics, and the structure is frozen at every temperature. Anharmonicity, the long free paths of sound waves, any electrons' heat and a film's interfaces are left out.", "known_error": "It usually reads low, and it failed its check on films. For about 55 bulk oxide glasses at room temperature, it gave a median 0.8 of the measured value, and 0.65 to 1.1 for eight in ten. About a quarter of those were measured as diffusivities, which we multiplied by our own heat capacities. For 19 oxide and nitride films the median was 0.8 too, but that range was 0.5 to 1.6, and it predicted the changes between one laboratory's films no better than assuming none. In–Zn and In–Ga–Zn oxides read 0.45 to 0.75, and no oxide of Hf or Zr could be checked. Other temperatures are nearly unchecked, and the cold values can be much lower still, as Si₃N₄'s was at 100 K.", "numerical_tests": "In tests on three to fourteen oxide cells each, other k-points, a higher cutoff or HSE06 moved the value at 300 K by under 2%. Twice the atoms moved Al₂O₃'s by 2%, and SiO₂'s by −1 ± 8%. VASP's force constants, with our own sum, agreed within 3% in two cells.", "cautions": ["Some of these results are doubtful; see the notes after them."], "at_300_k_w_per_m_k": 0.797, "its_standard_error_over_the_cells": 0.01, "by_cell_at_300_k_w_per_m_k": {"1": 0.751, "2": 0.823, "3": 0.824, "4": 0.814, "5": 0.757, "6": 0.811}, "thermal_diffusivity_at_300_k_mm2_per_s": 0.351, "by_temperature_w_per_m_k": {"100 K": 0.412, "150 K": 0.565, "200 K": 0.673, "250 K": 0.746, "300 K": 0.797, "400 K": 0.858, "500 K": 0.891, "600 K": 0.911}, "notes_on_the_results": {"cautions": ["In cell 2, some interpolated modes away from Γ are imaginary, and are left out."]}}, "minimum_thermal_conductivity": {"method": "Cahill and Pohl's formula, for comparison, with the speeds of sound from Voigt's averages of VASP's r²SCAN+rVV10 elastic constants. For those a learned potential proposed how the ions follow a strain.", "known_error": "For about 75 oxides and nitrides, the value at 300 K was a median 1.0 times the measured one, and 0.7 to 1.6 for eight in ten. Such cells' Young's moduli average about a fifth under the measured ones, so the speeds are probably a tenth low.", "longitudinal_and_transverse_speeds_km_per_s": [5.39, 2.76], "at_300_k_w_per_m_k": 0.92, "at_high_temperature_w_per_m_k": 1.0}, "thermodynamics": {"method": "Our harmonic sums over the same r²SCAN+rVV10 modes of our DFT code, at constant volume.", "known_error": "They weren't checked against measurements. They leave out anharmonicity, expansion, the glass transition and the configurational entropy.", "heat_capacity_j_per_g_k": {"100 K": 0.18, "150 K": 0.267, "200 K": 0.332, "250 K": 0.379, "300 K": 0.413, "400 K": 0.456, "500 K": 0.481, "600 K": 0.496}, "vibrational_entropy_at_300_k_j_per_k_and_mole_of_atoms": 20.9, "zero_point_energy_mev_per_atom": 65.8}, "vibrations": {"method": "Our sums over the same harmonic r²SCAN+rVV10 modes and Allen–Feldman diffusivities of our DFT code, with the cells pooled. A participation ratio is 1 where all atoms share a mode's energy equally.", "known_error": "They weren't checked against measurements. In four cells of various glasses, VASP's wavenumbers agreed within about 5 cm⁻¹ (root mean square). So small a cell describes the lowest band poorly, and overstates a localised mode's participation ratio.", "columns": ["per cent of the modes", "their mean diffusivity in mm²/s", "per cent of the conductivity at 300 K", "their mean participation ratio at Γ", "per cent of the infrared intensity at Γ, by the Born charges of every cell"], "by_wavenumber_per_cm": {"0 to 100": [10.0, 0.572, 20.9, 0.2, 1.5], "100 to 200": [19.7, 0.394, 27.5, 0.35, 8.7], "200 to 300": [18.3, 0.307, 18.4, 0.41, 18.8], "300 to 400": [15.2, 0.3, 13.4, 0.37, 26.2], "400 to 500": [13.2, 0.3, 10.1, 0.33, 18.6], "500 to 600": [10.2, 0.292, 6.4, 0.32, 9.7], "600 to 700": [5.3, 0.261, 2.4, 0.2, 4.1], "700 to 800": [2.4, 0.118, 0.4, 0.1, 2.0], "800 to 900": [2.6, 0.06, 0.2, 0.05, 3.9], "900 to 1000": [2.5, 0.072, 0.1, 0.05, 4.9], "1000 to 1100": [0.6, 0.079, 0.0, 0.03, 1.6]}}, "dielectric_response": {"method": "Perturbation theory in r²SCAN+rVV10 by our DFT code, on a shifted 2×2×2 mesh, with the ions' part from the harmonic modes at Γ. One soft mode can dominate that part in a cell, so these are medians over every cell.", "known_error": "These weren't themselves checked against measurements. In 356 oxide cells both constants were a median 2% above those of a method in VASP, whose static constant erred by about 25% against measured oxides. That one was 1.6 to 1.8 times too high for five of nine films with much La or Zr, and only 0.4 to 0.6 of the four highest measured constants, those of Nb₂O₅, SrTa₂O₆, LaLuO₃ and a bismuth borate.", "electronic_dielectric_constant": 4.2, "static_dielectric_constant": 21.9, "mean_born_charges_e": {"La": 4.21, "O": -2.49, "Si": 3.39, "Zr": 4.97}}, "run_times": ["r²SCAN+rVV10 relaxation, perturbation theory with a field and Allen–Feldman sums in our DFT code, 6 runs (99 to 104 atoms): 542 to 850 s each on 16 vCPUs (AMD EPYC)."]}